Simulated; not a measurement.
{"formula": "EuCoSiN", "space_group": "P4/nmm", "property": "orbital make-up of the electronic states", "method": {"name": "r²SCAN, with Löwdin's projections of the states", "program": "our DFT code", "known_error": "In our tests on 61 crystals, our DFT code and VASP agreed within 0.05 eV on a centre and 1 point on a share nine times in ten, but another choice of orbitals often changes a share by 10 to 60% of itself, and typically moves a centre by 0.1 eV, or by 0.3 for an early metal's d and 0.7 for a metal's p."}, "notes": ["Our DFT code projects the states on free atoms' orbitals, made orthogonal by Löwdin's method, and our own script averages over energy, so counts and shares are approximate.", "A shell's centre is the mean energy of the middle 80% of its filled states, over all its element's atoms, and its marks are the means around their 10% and 90% points. Its count includes its share of the bonds, so a formally empty shell has one too.", "What a shell has below the lowest energy that is counted, as in the 2s bands of N, O and F, is left out, so its count can be short.", "Energies are from the Fermi level, and states are counted down to −12 eV. A shell may have gaps between its marks, so its centre is a mean and needn't be a level. Weight in a distant band can pull a mark far out, and the centre too.", "Densities of states are of both spins, and are converged to about 5%, except beside narrow peaks and in dips. Those at the Fermi level are averaged over about 0.1 eV, so beside a steep edge they take in its tail.", "The rest of the states lies in shells that aren't named, such as most elements' outer s, or in no orbital, as between the atoms. Most metals' empty p shells aren't projected on, so their neighbours' counts and shares take in part of that weight.", "The d shell of Eu is wide enough to take in part of the neighbours' states, so its weight in the filled states and at the Fermi level can be too high.", "These states are calculated without spin–orbit coupling, which would split Eu 4f.", "The remaining notes are on the crystal's structure and ground state.", "r²SCAN can make the volume of a compound of divalent Eu 5% too small. It also binds trivalent Eu too weakly, by about 0.6 eV for each Eu atom beyond its usual error, in our test against measurement.", "r²SCAN can choose the wrong magnetic order in a metal."], "caution": "The crystal's structure or ground state is in some doubt; see the notes after the results.", "structure": {"origin_choice": 2, "cell": {"a": 3.728, "c": 8.262}, "sites": [["Eu", "2c", 0.25, 0.25, 0.3462], ["Co", "2a", 0.75, 0.25, 0], ["Si", "2c", 0.25, 0.25, 0.8508], ["N", "2c", 0.25, 0.25, 0.6406]], "relaxed_in": "r²SCAN", "starting_structure": "a guess, made by putting other elements into another crystal's structure, and relaxing or resizing it with learned potentials"}, "values": {"filled_shells": {"Eu 5d": {"electrons_per_atom": 1.4, "centre_eV": -3.37, "lower_mark_eV": -7.1, "upper_mark_eV": -1.0}, "Eu 4f": {"electrons_per_atom": 6.6, "centre_eV": -0.44, "lower_mark_eV": -0.8, "upper_mark_eV": -0.2}, "Co 3d": {"electrons_per_atom": 8.0, "centre_eV": -1.88, "lower_mark_eV": -3.7, "upper_mark_eV": -0.7}, "Si 3p": {"electrons_per_atom": 2.4, "centre_eV": -3.86, "lower_mark_eV": -6.3, "upper_mark_eV": -1.5}, "N 2p": {"electrons_per_atom": 4.1, "centre_eV": -3.38, "lower_mark_eV": -5.4, "upper_mark_eV": -1.7}}, "states_at_the_fermi_level_per_eV_per_atom": 0.72, "mean_states_per_eV_per_atom_in_ranges_from_the_fermi_level": {"−1.5 to 0 eV": 1.69, "−0.3 to 0 eV": 1.61, "0 to 0.3 eV": 0.57, "0 to 1.5 eV": 0.39}, "shares_at_the_fermi_level_percent": {"Eu 4f": 56, "Co 3d": 23, "Eu 5d": 6, "N 2p": 6, "Si 3p": 4, "the rest": 5}, "states_at_the_fermi_level_per_eV_per_atom_of_its_element": {"Eu 5d": 0.18, "Eu 4f": 1.61, "Co 3d": 0.66, "Si 3p": 0.11, "N 2p": 0.16}}, "ground_state": {"method": "r²SCAN", "program": "our DFT code", "energy_above_hull_meV_per_atom": 0, "magnetic_order": "antiferromagnetic"}, "notes_on_the_results": {"notes": ["Within 1.5 eV of the Fermi level the density of states, per eV and atom and averaged over about 0.1 eV, is highest (3.67) at −0.45 eV. It stays above half of that from −0.68 to −0.18 eV. Within 1.5 eV of the Fermi level it is lowest (0.27) at +0.75 eV.", "The remaining notes are on the crystal's structure and ground state.", "r²SCAN puts europium's filled 4f states too high, which often closes a gap. In that functional the crystal's electrons nearly fill whole bands, so the real one may well be a semiconductor."]}, "run_times": {"this_property": ["Our DFT code, r²SCAN single point with density of states (16 atoms, 300 k-points, 1,296-point k-mesh for the density of states, spin-polarised): 2.0 min on 16 vCPUs (Intel Xeon)."]}}